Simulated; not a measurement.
{"formula": "CuTi3Sn2(PO4)6", "space_group": "P1", "property": "refractive index and optical absorption", "method": {"name": "r²SCAN+U by independent particles, moved to HSE06's gap, without excitons, local fields, phonons or spin–orbit coupling", "program": "dft", "known_error": "We have no test on magnets, and in our tests on 54 other crystals with direct gaps over 1.2 eV, it missed the refractive index measured below the gap by 3% on average."}, "notes": ["The onsets share the error of HSE06's gap. In our tests on nine magnetic oxides of copper, HSE06's gap was always wider than the measured one, by 1.4 eV on average.", "Coordinates of k are in the reciprocal axes of the conventional cell.", "The remaining notes are on the crystal's structure and ground state.", "r²SCAN binds monovalent Cu in oxides too weakly against divalent Cu and the metal, by about 0.1 eV for each Cu atom in our test against measurement. So it makes Cu₂O unstable against CuO and Cu, though the real one is stable.", "r²SCAN+U can choose the wrong magnetic order, or give one to a crystal that really has none."], "caution": "Some of these results are doubtful; see the notes after them.", "structure": {"cell": {"a": 8.279, "b": 8.363, "c": 9.074, "alpha": 62.8, "beta": 63.97, "gamma": 60.42}, "sites": [["Cu", "1a", 0, 0, 0], ["Ti", "1a", 0.3263, 0.3005, 0.0733], ["Ti", "1a", 0.5347, 0.5082, 0.4543], ["Ti", "1a", 0.838, 0.8077, 0.5479], ["Sn", "1a", 0.1471, 0.1254, 0.5993], ["Sn", "1a", 0.7112, 0.6622, 0.9657], ["P", "1a", 0.1463, 0.4091, 0.763], ["P", "1a", 0.2154, 0.9039, 0.261], ["P", "1a", 0.4396, 0.6836, 0.7609], ["P", "1a", 0.6423, 0.2023, 0.2604], ["P", "1a", 0.7087, 0.1139, 0.7731], ["P", "1a", 0.9313, 0.6136, 0.2564], ["O", "1a", 0.0504, 0.8819, 0.4339], ["O", "1a", 0.1357, 0.4648, 0.2123], ["O", "1a", 0.1579, 0.413, 0.9239], ["O", "1a", 0.1597, 0.2101, 0.7843], ["O", "1a", 0.1872, 0.8715, 0.1242], ["O", "1a", 0.2164, 0.1052, 0.2095], ["O", "1a", 0.2403, 0.8472, 0.78], ["O", "1a", 0.2942, 0.4721, 0.6008], ["O", "1a", 0.4061, 0.7523, 0.3017], ["O", "1a", 0.4411, 0.5034, 0.9166], ["O", "1a", 0.4959, 0.1885, 0.2109], ["O", "1a", 0.503, 0.6473, 0.5904], ["O", "1a", 0.5291, 0.1318, 0.9249], ["O", "1a", 0.5459, 0.3825, 0.3168], ["O", "1a", 0.5923, 0.7521, 0.746], ["O", "1a", 0.6746, 0.2658, 0.6038], ["O", "1a", 0.6764, 0.0242, 0.4254], ["O", "1a", 0.7825, 0.9133, 0.7492], ["O", "1a", 0.7846, 0.5211, 0.3135], ["O", "1a", 0.8249, 0.2073, 0.1171], ["O", "1a", 0.8743, 0.123, 0.805], ["O", "1a", 0.8893, 0.7946, 0.1067], ["O", "1a", 0.9119, 0.6533, 0.4176], ["O", "1a", 0.9432, 0.5621, 0.7406]], "relaxed_in": "r²SCAN+U (U = 1.4 eV on Ti)", "starting_structure": "a calculated one from the Materials Project"}, "values": {"refractive_index_at_long_wavelengths": 1.78, "electronic_permittivity": 3.19, "refractive_index_at_589_nm": 1.81, "refractive_index_at_589_nm_by_polarisation": {"at 58° from b": 1.8, "at 33° from b": 1.81, "at 21° from c": 1.83}, "birefringence_at_long_wavelengths": 0.03, "birefringence_at_589_nm": 0.032, "abbe_number": 37, "onset_of_direct_absorption_at_1_per_μm_eV": 3.64, "onset_above_band_gap_eV": 0.01, "onset_of_direct_absorption_at_10_per_μm_eV": 5.21, "direct_absorption_at_589_nm_per_μm": 0, "efficiency_of_an_ideal_solar_cell_0.5_μm_thick_by_direct_absorption_percent": 0.3}, "ground_state": {"method": "r²SCAN+U", "program": "dft", "energy_above_hull_meV_per_atom": 42, "magnetic_order": "ferromagnetic", "kind_of_order_is_decided_in_this_method": false}, "notes_on_the_results": {"notes": ["Every transition is moved up by 2.59 eV, which makes the least direct gap 3.64 eV, as in HSE06. That is also its band gap.", "The transition across r²SCAN+U's least direct gap, at the zone-boundary point k = (0, 0.5, 0.5), is forbidden or nearly so: its Kane energy 2|p|²/m is under 0.01 eV. The first transition at that point whose mean Kane energy is 1 eV or more lies 3.05 eV higher.", "Some polarisation reaches 1 per μm at 3.64 eV, but from 3.76 to 4.40 eV none does, and only at 4.66 eV do they all. The first polarisation lies at 9° from b and the last at 44° from c, 85° apart. In between, the strongest absorption falls back to 0.00 per μm, at 3.91 eV.", "Up to 11 eV, the mean ε₂, smoothed by 0.1 eV, has peaks of 3.2 at 6.9 eV, 3.3 at 8.3 eV, 2.9 at 10.1 eV and 2.8 at 10.5 eV.", "The shift exceeds the gap that it corrects, so the strength of the absorption near the edge is uncertain. Where that absorption is strong, the index is uncertain too, even at long wavelengths. In a magnet one shift for all transitions is crude, and those within an ion's own shell, which colour many such crystals, are missing.", "A weaker band lies below the main absorption, and the onset at 1 per μm may be either's.", "The remaining notes are on the crystal's structure and ground state.", "The crystal's relaxation began in space group R3 with 36 atoms in the primitive cell, and didn't keep that symmetry.", "The magnetic order is undecided, since the lowest states are too close to rank with confidence. The spins lie 8.3 Å or more apart and hardly couple, so they would be paramagnetic at all but the lowest temperatures.", "The crystal has moments on Cu, which has no U, and in our tests on such compounds the gap in r²SCAN+U was typically a third of HSE06's."]}, "run_times": {"this_property": ["HSE06 single point with band energies (36 atoms, 3×3×3 k-mesh, bands at 8 k-points, spin-polarised): 3.0 min on 32 vCPUs (AMD EPYC).", "r²SCAN+U single point with independent-particle optics (36 atoms, 100 k-points, 247 bands, k·p interpolation between the k-points, spin-polarised): 6.0 min on 16 vCPUs (AMD EPYC).", "r²SCAN+U single point with independent-particle optics (36 atoms, 100 k-points, 1 k-point for the optics, 61 empty bands, spin-polarised): 4.5 min on 16 vCPUs (AMD EPYC).", "Together these used 4.4 vCPU-hours."]}}